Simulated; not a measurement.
{"formula": "MgS", "space_group": "Fm-3m", "property": "the optical frequencies, with the atoms that move in each", "method": {"name": "lattice dynamics at Γ, starting from the crystal as relaxed in HSE06+D3", "program": "our DFT code", "run_in": "HSE06+D3", "as_run": ["Our DFT code calculated the vibrations at Γ by perturbation theory in HSE06+D3, for the relaxed crystal."], "in_general": "The harmonic frequencies at the zone centre of the primitive cell are calculated in the ground state's own method and magnetic order, for a metal or an insulator. They leave out the longitudinal shift, anharmonicity and the rest of the zone, so they can't show that a crystal is stable. Against 15 or more crystals' measurements, r²SCAN's and HSE06's highest frequency was typically 2 or 3% off, more if soft. Our DFT code gives the force constants, or VASP the forces on displaced atoms, from which our own scripts take them. The scripts impose the crystal's symmetry and the acoustic sum rule, and find the modes."}, "notes": ["Our DFT code calculated the vibrations at Γ by perturbation theory in HSE06+D3, for the relaxed crystal."], "structure": {"cell": {"a": 5.114}, "sites": [["Mg", "4a", 0, 0, 0], ["S", "4b", 0.5, 0.5, 0.5]], "relaxed_in": "HSE06+D3", "starting_structure": "a measured one from the Crystallography Open Database"}, "values": {"lowest_optical_vibration_at_Γ_in_cm⁻¹": 267, "highest_vibration_at_Γ_without_the_longitudinal_shift_in_cm⁻¹": 267}, "notes_on_the_results": {"notes": ["Optical vibrations at Γ in cm⁻¹: 267 (×3). Its kinetic energy is 57% Mg and 43% S. In a polar crystal these are the transverse frequencies.", "Each element's frequency in cm⁻¹, if one of its atoms moved in every primitive cell, all in step, with the other atoms held, as a root mean square over sites and directions: Mg 201 and S 175. That leaves out the forces between an atom and its own copies, the nearest 3.6 Å away, so an atom that moved alone could be far faster. The root mean square of all the frequencies at Γ, with the three acoustic ones as zero, is 189 cm⁻¹."]}, "run_times": {"this_calculation": ["Our DFT code, HSE06+D3 DFPT Γ-point phonons with their ground state (2 atoms, 7×7×7 k-mesh): 40 s on 16 vCPUs (Intel Xeon)."]}}